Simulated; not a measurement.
{"formula": "CeRu3B2", "space_group": "P6/mmm", "property": "relaxed structure and formation energy", "method": {"name": "r²SCAN", "program": "dft", "known_error": "On alloys and other crystals with few anions or none in our tests, it missed measured formation enthalpies by 0.05 eV per atom and volumes by 1.5% on average."}, "notes": ["A learned potential took the relaxation's first steps, and DFT finished it. No distortion of lower symmetry was looked for, except any that an order of spins or orbitals brings, so the crystal may be unstable against one.", "The hull is built from a list of measured and predicted phases of these elements, in the same method. Most of those were relaxed by a learned potential and then loosely by DFT, which in a few left the potential's cell as it was.", "In our tests the cohesive energies of 22 transition metals missed by 0.4 eV per atom on average, and a compound carries its elements' errors in proportion.", "The states at the Fermi level are averaged over about 0.1 eV.", "The formation energy is relative to fcc Ce, hcp Ru and α-rhombohedral B.", "Our list of phases has no other structure of this formula, so none was compared.", "r²SCAN leaves the 4f electron of trivalent Ce at the Fermi level, which can make an insulator a metal. A partly filled 4f shell has several states in r²SCAN, and a calculation can end in one that is up to 0.1 eV per atom above the lowest."], "values": {"formation_energy_eV_per_atom": -0.54, "energy_above_hull_meV_per_atom": 0, "cohesive_energy_eV_per_atom": 6.41, "band_gap_eV": 0.0, "states_at_fermi_level_per_eV_per_atom": 0.65, "unenhanced_sommerfeld_coefficient_mJ_per_K2_per_mol_of_atoms": 1.52, "density_g_per_cm3": 9.79, "volume_Å3_per_atom": 13.14, "magnetic_order": "none", "dimensions_of_bonding": 3, "is_polar": false, "nearest_neighbours_Å": {"Ru–B": 2.19, "Ce–Ce": 2.99}, "neighbours": {"Ce": "2 Ce at 2.99 Å, 12 Ru at 3.14 Å and 6 B at 3.18 Å", "Ru": "4 B at 2.19 Å, 6 Ru (4 at 2.76 and 2 at 2.99 Å) and 4 Ce at 3.14 Å", "B": "6 Ru at 2.19 Å and 3 Ce at 3.18 Å"}, "lowest_mixture_of_other_formulas": [{"formula": "Ce3Ru8B6", "space_group": "Fmmm", "share_of_atoms": 0.472, "formation_energy_eV_per_atom": -0.545, "structure_is_by_analogy": true}, {"formula": "CeRu3B", "space_group": "Pm-3m", "share_of_atoms": 0.278, "formation_energy_eV_per_atom": -0.429, "structure_is_from": "Alexandria"}, {"formula": "CeRu4B4", "space_group": "I4_1/acd", "share_of_atoms": 0.25, "formation_energy_eV_per_atom": -0.563, "structure_is_from": "the Materials Project"}], "energy_above_that_mixture_meV_per_atom": -23}, "measured": ["Measured at an unlisted temperature: a = 5.527 Å and c = 2.991 Å (Ku et al., Solid State Communications, 1980; COD 1510974). The relaxed volume is 0.4% smaller.", "Measured: band gap 0 eV (a metal, no gap).", "Measured: volume 13.19 Å³/atom (diffraction)."], "structure": {"cell": {"a": 5.514, "c": 2.994}, "sites": [["Ce", "1a", 0, 0, 0], ["Ru", "3g", 0.5, 0, 0.5], ["B", "2c", "1/3", "2/3", 0]], "relaxed_in": "r²SCAN", "before_relaxation": {"source": "a measured one from the Crystallography Open Database", "space_group": "P6/mmm", "cell": {"a": 5.527, "c": 2.991}, "sites": [["Ce", "1a", 0, 0, 0], ["Ru", "3g", 0.5, 0, 0.5], ["B", "2c", "1/3", "2/3", 0]]}}, "notes_on_the_results": {"notes": ["The relaxed crystal is itself among the listed phases, one from the Materials Project, and the Materials Project or the COD lists a sample in its space group.", "No lower state came from starting with parallel or opposed spins."]}, "run_times": {"relaxation_and_ground_state": ["r²SCAN single point, 8 runs: from 11 s (6 atoms, 588 k-points, light settings) to 72 s (6 atoms, 588 k-points, spin-polarised, light settings) on 4 vCPUs, summing to 4.9 min.", "r²SCAN single point, 2 runs (12 atoms, 288 k-points, spin-polarised, light settings): 34 to 49 s each on 16 vCPUs.", "r²SCAN relaxation (6 atoms, 637 k-points, 5 steps): 59 s on 4 vCPUs (Intel Xeon).", "r²SCAN single point with band energies (6 atoms, 637 k-points, bands at 228 k-points): 22 s on 4 vCPUs (AMD EPYC).", "Together these used 47 vCPU-minutes."]}}